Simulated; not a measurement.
{"title": "I* + H* → HI(g), at facing atoms of two dimer rows (Ge–I and Sn–H) on otherwise H-covered Ge(001)-2×1", "sort": "recombinative desorption", "process": "epitaxy on Ge from the vapour, or its doping, pretreatment or contamination", "equation": "I* + H* → HI(g)", "surface": "H-covered Ge(001)-2×1: rows of dimers, eight to a cell. Each dangling bond bears H, except at the reacting site. The site is facing atoms of two dimer rows (Ge and Sn), of which the first bears I and the second H. In the equation, * marks a group on the surface.", "series": [{"series": "recombinative desorption, as the reaction changes (crystal: Ge; face: (001)-2×1; cover of the other sites: H; site: facing atoms of two dimer rows; site's atoms: Ge and Sn)", "what_changes": "the reaction", "here": "I* + H* → HI(g), at facing atoms of two dimer rows (Ge–I and Sn–H)"}, {"series": "recombinative desorption, as the site's atoms change (reaction: I* + H* → HI(g); crystal: Ge; face: (001)-2×1; cover of the other sites: H; site: facing atoms of two dimer rows)", "what_changes": "the site's atoms", "here": "at facing atoms of two dimer rows (Ge–I and Sn–H)"}, {"series": "recombinative desorption, as the site changes (reaction: I* + H* → HI(g); crystal: Ge; face: (001)-2×1; cover of the other sites: H; site's atoms: Ge and Sn)", "what_changes": "the site", "here": "at facing atoms of two dimer rows (Ge–I and Sn–H)"}, {"series": "recombinative desorption, as the cover of the other sites changes (reaction: I* + H* → HI(g); crystal: Ge; face: (001)-2×1; at facing atoms of two dimer rows (Ge–I and Sn–H))", "what_changes": "the cover of the other sites", "here": "H"}], "method": {"slab": "The slab has 7 atomic layers, and was built at the bulk's r²SCAN+rVV10 lattice constants. Its lowest two layers are held, as is the underside's ending of H. The top's reconstruction and cover were chosen, and weren't tested against others. For this record DFT relaxed all but the 64 held atoms of the slab's 160 (SnGe₁₁₁H₄₇I), in a periodic cell of 16.00 by 16.00 Å at 90° (2.56 nm²) that is 25 Å high.", "dft": "Plane-wave PAW DFT in our DFT code, with a cutoff of 510 eV (around which the plane waves fade out), the single k-point (0.25, 0.25), Gaussian smearing of 0.02 eV and a dipole correction. Each gas is one molecule in a box, at the same cutoff. Structures were converged on r²SCAN+rVV10's own forces, to 0.03 eV/Å unless a doubt says otherwise, by our optimiser, in which a learned potential only chooses the next point. Each energy is then a single point with a search for lower electronic states, magnetic ones included. The values in HSE06-D3(BJ), rev-vdW-DF2 and RPBE are such single points on r²SCAN+rVV10's structures, and not those methods' own minima or saddles. RPBE has no dispersion term, so can put a state that dispersion binds, as it does a large adsorbed molecule, far too high.", "search": "Paths were searched with the potential PET-MAD (PET-MAD-S 1.6, learned from r²SCAN without spin), with D3(BJ) added. From 1 choice of reacting atoms it relaxed 96 poses with the bonds half made, tried to climb from 2 of them to saddles, and drove the bonds from 10 other starts, and found 10 paths, repeats included. 2 of the lowest paths were then tried in DFT. The record gives one that runs downhill from the gas if there is one, and otherwise the lowest, preferring those without side reactions. A lower path, or another reaction altogether, may exist.", "zero_point_terms": "They are harmonic, from the vibrations of 12 atoms at and around the reacting bonds, with all the others held. Each is for r²SCAN+rVV10's own states, and needn't suit a method whose value is between others.", "warnings": "The optimiser's points go through the program's interface for dynamics, which can warn of a trajectory's energy whenever the search jumps to an unrelated structure. A real change of electronic state at a given structure shows against its single point, and is then listed as a doubt."}, "known_errors": ["This sort of step missed our check against measurements. Against 6 measured barriers to the desorption of H₂ from Si, Ge and diamond, and of HCl and HBr from Ge, with zero-point terms added and the lowest of our mechanisms for each, r²SCAN+rVV10 was off by 0.33 eV on average (15% of their mean size), and too high in 4. On the same structures the error was 0.34 eV (15%) in HSE06-D3(BJ), 0.43 eV (19%) in rev-vdW-DF2, 0.49 eV (21%) in RPBE. Of 8 differences over 0.3 eV between those cases, r²SCAN+rVV10 had the right sign in 8, and was off by 0.63 eV (39%) on average. Most of the references rest on desorption peaks with an assumed prefactor, and are uncertain by about 15%. The largest misses, on diamond, are each for one mechanism. ", "In 94 random steps of this kind, a second search with two to four times the tries found a path more than 0.1 eV lower, or one with no barrier, in 6, where barriers averaged 1.0 eV. Six slower ones hadn't ended, and neither search can find a mechanism that wasn't among its routes.", "On our structures, mostly of non-metals, VASP's single points repeated 133 of r²SCAN+rVV10's barriers to 0.008 eV on average (1% of their mean size), and 159 reaction energies to 0.012 eV (1%). A finer k-mesh moved such values by under 0.01 eV on average (under 1%), and by 0.17 eV at most.", "Energies are electronic ones, extrapolated to no smearing, with no zero-point, thermal or entropy terms and no spin–orbit coupling. They hold for this slab and coverage, and the slab's size wasn't varied for this case."], "doubts": ["Some of these results are doubtful; see the notes after them."], "reacting_bonds": {"site_and_mechanism": "the two groups join and leave", "bonds_to_form": ["I159–H160"], "bonds_to_break": ["Sn10–H160"], "bonds_free_to_break_or_stay": ["Ge11–I159"]}, "outcome": "No saddle was found. The path rose to a shallow minimum 2.05 eV above its start. So as far as it was followed, the step needs only the rise to the products apart. The rest of the way to the gas wasn't calculated.", "values": [{"quantity": "rise with no saddle", "definition": "The energy of the products apart less that of the surface before the step. r²SCAN+rVV10 found no saddle on the way. The other methods didn't test for one.", "eV": {"r²SCAN+rVV10": 2.38, "HSE06-D3(BJ)": 2.53, "rev-vdW-DF2": 2.18, "RPBE": 1.8}, "agreement": "The slab's 3 methods with dispersion span 0.35 eV, or 15% of r²SCAN+rVV10's value.", "zero_point_term_to_add_eV": {"r²SCAN+rVV10": -0.05}}, {"quantity": "largest rise", "definition": "Each method's own largest rise from one state to a later one, between the reactants and the products, among the states that it calculated. In r²SCAN+rVV10 it's from the surface before the step to the products apart.", "eV": {"r²SCAN+rVV10": 2.38, "HSE06-D3(BJ)": 2.53, "rev-vdW-DF2": 2.18, "RPBE": 1.87}, "agreement": "The slab's 3 methods with dispersion span 0.35 eV, or 15% of r²SCAN+rVV10's value.", "zero_point_term_to_add_eV": {"r²SCAN+rVV10": -0.05}}, {"quantity": "reaction energy", "definition": "The energy of the products apart less that of the surface before the step. It's negative where the step releases energy. The surface after is the lowest of 3 relaxed forms.", "eV": {"r²SCAN+rVV10": 2.38, "HSE06-D3(BJ)": 2.53, "rev-vdW-DF2": 2.18, "RPBE": 1.8}, "agreement": "The slab's 3 methods with dispersion agree on the sign, and span 0.35 eV, or 15% of r²SCAN+rVV10's value. RPBE, without dispersion, has the same sign as r²SCAN+rVV10.", "zero_point_term_to_add_eV": {"r²SCAN+rVV10": -0.05}}, {"quantity": "reaction energy before anything leaves", "definition": "The energy of the path's end less that of the surface before the step.", "eV": {"r²SCAN+rVV10": 2.05, "HSE06-D3(BJ)": 2.14, "rev-vdW-DF2": 1.88, "RPBE": 1.87}, "agreement": "The slab's 3 methods with dispersion agree on the sign, and span 0.26 eV, or 13% of r²SCAN+rVV10's value. RPBE, without dispersion, has the same sign as r²SCAN+rVV10.", "zero_point_term_to_add_eV": {"r²SCAN+rVV10": -0.06}}, {"quantity": "desorption energy of what leaves", "definition": "The energy of the products apart less that of the path's end. It includes the surface's relaxation afterwards, and no barrier to it was searched for.", "eV": {"r²SCAN+rVV10": 0.32, "HSE06-D3(BJ)": 0.4, "rev-vdW-DF2": 0.3, "RPBE": -0.07}, "agreement": "The slab's 3 methods with dispersion agree on the sign, and span 0.10 eV, or 31% of r²SCAN+rVV10's value. RPBE, without dispersion, has the opposite sign to r²SCAN+rVV10.", "zero_point_term_to_add_eV": {"r²SCAN+rVV10": 0.01}}], "notes": ["rev-vdW-DF2's values are less sure, since the program warned of the path's end (changed spin)."], "states": {"about": "All of these are r²SCAN+rVV10's, unless a key names another method. An atom's number is its place in the cell, and a bonded neighbour is any atom within about 1.3 times the sum of the covalent radii, which at a saddle can be a mere contact. Energies count from the surface before the step, with any arriving gas far away. Stiff vibrations are the harmonic ones above 1300 cm⁻¹, of the atoms around the reacting bonds alone. Bader's charges are left out where their basins were doubtful, and on a slab with covalent bonds between like atoms, where their signs can mislead. Löwdin's are on another scale, and are too positive by the electrons that their orbitals miss, as their mean shows. Atoms' moments are Hirshfeld's. A slab's gap and edges are those of the whole thin slab at its k-points, surface states and underside included, so they aren't the material's own. Those points omit Γ, so they can overstate even the slab's gap, and serve only to compare states. Where a molecule has no bound empty level, its LUMO is a state of its box. The dipole is the whole cell's, and is positive where its positive end is on top.", "in_order": [{"state": "the surface before the step", "is": "a minimum", "energy_eV": 0.0, "lengths_Å": {"I159–H160": 3.97, "Sn10–H160": 1.72, "Ge11–I159": 2.56}, "stiff_vibrations_per_cm": [1866, 2052, 2062], "bonded_neighbours_Å": {"Sn10": "H160 1.72, Ge26 2.61, Ge22 2.61, Ge9 2.67", "Ge11": "Ge23 2.45, Ge27 2.45, Ge12 2.51, I159 2.56", "I159": "Ge11 2.56", "H160": "Sn10 1.72"}, "loewdin_charges_e": {"Sn10": 0.35, "Ge11": 0.13, "I159": -0.14, "H160": -0.06, "mean of all atoms": 0.03}, "gap_eV": {"r²SCAN+rVV10": 1.77, "HSE06-D3(BJ)": 2.16}, "band_edges_from_the_vacuum_eV": {"r²SCAN+rVV10": {"highest_filled": -5.24, "lowest_empty": -3.47}, "HSE06-D3(BJ)": {"highest_filled": -5.42, "lowest_empty": -3.26}}, "dipole_e_Å": 0.0}, {"state": "the path's start", "is": "a minimum", "energy_eV": 0.0, "lengths_Å": {"I159–H160": 3.97, "Sn10–H160": 1.72, "Ge11–I159": 2.56}}, {"state": "the path's end", "is": "a minimum", "energy_eV": 2.05, "lengths_Å": {"I159–H160": 1.71, "Sn10–H160": 2.25, "Ge11–I159": 3.89}, "stiff_vibrations_per_cm": [1417, 2048, 2054], "bonded_neighbours_Å": {"Sn10": "Ge22 2.63, Ge26 2.63, Ge9 2.69", "Ge11": "Ge27 2.46, Ge23 2.46, Ge12 2.52", "I159": "H160 1.71", "H160": "I159 1.71"}, "loewdin_charges_e": {"Sn10": 0.24, "Ge11": 0.03, "I159": -0.07, "H160": 0.03, "mean of all atoms": 0.03}, "moments_muB": {"cell": -2.0, "Ge11": -0.51, "Sn10": -0.38, "I159": -0.21}, "gap_eV": {"r²SCAN+rVV10": 0.4, "HSE06-D3(BJ)": 0.7}, "dipole_e_Å": 0.04}, {"state": "the surface after the step", "is": "a minimum", "stiff_vibrations_per_cm": [2048, 2051], "bonded_neighbours_Å": {"Sn10": "Ge22 2.64, Ge26 2.64, Ge9 2.70", "Ge11": "Ge23 2.46, Ge27 2.46, Ge12 2.52"}, "loewdin_charges_e": {"Sn10": 0.21, "Ge11": 0.02, "mean of all atoms": 0.03}, "moments_muB": {"cell": 0.0, "Ge11": -0.54, "Sn10": 0.53}, "gap_eV": {"r²SCAN+rVV10": 0.72, "HSE06-D3(BJ)": 1.01}, "band_edges_from_the_vacuum_eV": {"r²SCAN+rVV10": {"highest_filled": -4.98, "lowest_empty": -4.27}, "HSE06-D3(BJ)": {"highest_filled": -5.13, "lowest_empty": -4.12}}, "dipole_e_Å": 0.18}, {"state": "the leaving gas", "is": "a molecule of HI", "lengths_Å": {"I159–H160": 1.61}, "stiff_vibrations_per_cm": [2319], "bonded_neighbours_Å": {"I159": "H160 1.61", "H160": "I159 1.61"}, "loewdin_charges_e": {"I159": -0.04, "H160": 0.11, "mean of all atoms": 0.04}, "homo_lumo_gap_eV": {"r²SCAN+rVV10": 5.62, "HSE06-D3(BJ)": 6.2}}]}, "structures": {"about": "Positions in Å of the reacting groups and the atoms that hold them, with the vacuum along +z. The slab is periodic in its plane, so two bonded atoms may be printed a cell apart. The minima and saddles are r²SCAN+rVV10's.", "the path's start": "Ge9 0.61 8.00 15.39; Sn10 3.28 8.00 15.56; Ge11 8.76 8.00 15.26; Ge12 11.27 8.00 15.33; Ge22 3.91 5.94 14.08; Ge23 8.11 5.97 14.05; Ge26 3.91 10.06 14.08; Ge27 8.11 10.03 14.05; I159 7.80 8.00 17.64; H160 3.86 8.00 17.17", "the path's end": "Ge9 0.57 8.00 15.39; Sn10 3.26 8.00 15.54; Ge11 8.74 8.00 15.38; Ge12 11.27 8.00 15.33; Ge22 3.92 5.93 14.07; Ge23 8.11 6.01 14.08; Ge26 3.91 10.07 14.06; Ge27 8.12 9.99 14.09; I159 6.10 9.27 17.94; H160 4.77 8.59 17.11"}, "notes_on_the_results": {"doubts": ["The total spin changes between the path's start and the path's end. The crossing between the spin states wasn't calculated, and may lie higher or slow the step.", "The total spin changes between the path's end and the products apart. The crossing between the spin states wasn't calculated, and may lie higher or slow the step.", "The program warned of the electronic state or energy of the surface after the step (changed order)."]}, "run_times": ["relaxations with the learned potential PET-MAD and D3(BJ) (160 atoms): 30 s on 8 vCPUs (AMD EPYC).", "search for the step's paths with the learned potential PET-MAD and D3(BJ) (160 atoms): 636 s on 16 vCPUs (Intel Xeon).", "r²SCAN+rVV10 relaxation in our DFT code, with the learned potential PET-MAD choosing the steps, 3 runs (158 to 160 atoms): 196 to 583 s each on 16 vCPUs (AMD EPYC, Intel Xeon).", "r²SCAN+rVV10 single point in our DFT code, with a search for lower electronic states, 7 runs (158 to 160 atoms): 419 to 2,064 s each on 16 vCPUs (AMD EPYC, AMD EPYC 9755, Intel Xeon).", "r²SCAN+rVV10 search for saddles and their ends in our DFT code, with the learned potential PET-MAD choosing the steps (160 atoms): 35,879 s on 16 vCPUs (Intel Xeon).", "a run of our DFT code that needed more memory, 2 runs (158 atoms): 1,122 to 2,036 s each on 16 vCPUs (Intel Xeon).", "r²SCAN+rVV10 relaxation in our DFT code, with the learned potential PET-MAD choosing the steps (158 atoms): 1,101 s on 32 vCPUs (Intel Xeon).", "r²SCAN+rVV10 relaxation of a molecule in our DFT code, with the learned potential PET-MAD choosing the steps (2 atoms): 17 s on 8 vCPUs (AMD EPYC).", "r²SCAN+rVV10 single point of a molecule in our DFT code, with a search for lower electronic states (2 atoms): 16 s on 8 vCPUs (AMD EPYC).", "rev-vdW-DF2 single point of a molecule in our DFT code, with a search for lower electronic states (2 atoms): 16 s on 8 vCPUs (Intel Xeon).", "RPBE single point of a molecule in our DFT code, with a search for lower electronic states (2 atoms): 9 s on 8 vCPUs (Intel Xeon).", "HSE06-D3(BJ) single point of a molecule in our DFT code, with a search for lower electronic states (2 atoms): 18 s on 8 vCPUs (Intel Xeon).", "rev-vdW-DF2 single point in our DFT code, with a search for lower electronic states (160 atoms): 536 s on 16 vCPUs (Intel Xeon).", "RPBE single point in our DFT code, with a search for lower electronic states (160 atoms): 337 s on 16 vCPUs (Intel Xeon).", "HSE06-D3(BJ) single point in our DFT code, with a search for lower electronic states (160 atoms): 38 s on one H100.", "rev-vdW-DF2 single points on 2 structures in our DFT code, with a search for lower electronic states (160 atoms): 1,470 s on 16 vCPUs (AMD EPYC 9755).", "RPBE single points on 2 structures in our DFT code, with a search for lower electronic states (160 atoms): 1,656 s on 16 vCPUs (Intel Xeon Platinum 8488C).", "HSE06-D3(BJ) single points on 2 structures in our DFT code, with a search for lower electronic states (160 atoms): 112 s on one H100.", "r²SCAN+rVV10 force constants by finite differences in our DFT code (158 atoms): 1,623 s on 32 vCPUs (AMD EPYC).", "r²SCAN+rVV10 force constants by finite differences in our DFT code, 2 runs (160 atoms): 3,443 to 9,230 s each on 16 vCPUs (AMD EPYC 9755, Intel Xeon).", "r²SCAN+rVV10 force constants by finite differences in our DFT code (2 atoms): 33 s on 8 vCPUs (Intel Xeon)."]}